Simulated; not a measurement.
{"formula": "SrZr4(PO4)6", "space_group": "R-3", "property": "point defect", "of": {"defect": "N on O's site", "site": ["O", "18f", 0.0025, 0.1822, 0.0881]}, "method": {"name": "r²SCAN supercell at one k-point, searched from several starting structures in PBEsol, relaxed in VASP, given its energies by single points in our DFT code, corrected for its size, and set against HSE06's band edges", "program": "VASP 6.6.1 for the supercells' structures, with our DFT code for their energies, our DFT code for the band edges and the permittivity, and pydefect 0.10.1 for the correction", "known_error": "Twenty-four acceptors' levels were 0.26 eV from measured ones on average, and mostly too deep; formation energies were 0.5 eV off for Schottky and Frenkel pairs, nearly all in halides, and a like calculation of neutral oxygen vacancies was 0.8 eV off. All those tests but the oxygen vacancies' had VASP's energies for the supercells, and not our DFT code's. The cells weren't relaxed again in our DFT code, which would usually change the energies only slightly. A capture's relaxation and emission peak are more sensitive to that."}, "notes": ["Each charge's spin was chosen at a k-point that splits degenerate levels, and in PBEsol unless another came close there, so a higher one may be the true one. Only the nearest neighbours are listed, so longer bonds may be left out. HSE06 often makes so wide a gap too narrow, by a few tenths of an eV or, in the widest, by over 2 eV, so levels may lie further from one edge or both than is given, and one just inside the true gap may be missed. The edges' error also passes into the formation energies of charged states, and of those with a shallow or localised carrier.", "The remaining notes are on the crystal's structure and ground state.", "The gap in r²SCAN is typically 20 to 30% too narrow, by our tests."], "structure": {"cell": {"a": 8.738, "c": 23.458}, "sites": [["Sr", "3a", 0, 0, 0], ["Zr", "6c", 0, 0, 0.1496], ["Zr", "6c", 0, 0, 0.3559], ["P", "18f", 0.0083, 0.2907, 0.7476], ["O", "18f", 0.0025, 0.1822, 0.0881], ["O", "18f", 0.0035, 0.8086, 0.1972], ["O", "18f", 0.0568, 0.2201, 0.4029], ["O", "18f", 0.0652, 0.2187, 0.6975]], "relaxed_in": "r²SCAN", "starting_structure": "a calculated one from the Materials Project"}, "values": {"host_band_gap_eV": 6.41, "stable_charges": [1, 0, -1], "transition_levels": [{"charges": "+1/0", "above_valence_band_eV": 1.51, "below_conduction_band_eV": 4.9}, {"charges": "0/-1", "above_valence_band_eV": 2.68, "below_conduction_band_eV": 3.73}], "formation_energy_with_fermi_level_at_valence_band_top_eV": {"+1": null, "0": 2.6, "-1": 5.28}, "formation_energy_with_fermi_level_in_mid_gap_eV": 2.07, "growth_for_these_energies": {"favours_the_defect": "most", "chemical_potentials_from_elements_at_0_K_eV": {"N": -1.03, "O": -3.56}, "in_equilibrium_with": ["N₂ gas at 1000 K and 1 bar", "elemental P", "solid ZrO₂ from the Materials Project", "solid Sr₃(PO₄)₂ from the Materials Project"]}, "unpaired_electrons": {"+1": null, "0": 1, "-1": 0}, "capture_of_a_carrier": {"charge_before": 0, "captures": "electron", "zero_phonon_line_eV": 3.73, "relaxation_energy_eV": 1.59, "mean_phonon_energy_meV": 80, "huang_rhys_factor": null, "classical_barrier_to_nonradiative_capture_eV": null, "emission_peak_if_radiative_eV": 2.14, "emission_width_at_300_K_eV": 0.88}}, "ground_state": {"method": "r²SCAN", "program": "our DFT code", "energy_above_hull_meV_per_atom": 0, "magnetic_order": "none"}, "notes_on_the_results": {"notes": ["Charges from +1 to −1 were calculated, in a supercell of 105 atoms whose images lie 9.3 Å apart. There, at one mean-value k-point, away from Γ, VASP relaxed twelve defect structures with PBEsol, and then, with r²SCAN, the best at each charge that the defect held. A relaxation stops, often at its first step in the second functional, once it is predicted to gain under 4 meV more in the first or 8 meV in the second, and that gain is counted. One that runs out of steps may have up to 50 meV left. The size correction (after Kumagai and Oba) uses a static permittivity of 8.9 to 11.9 by axis. Of three sites it is on the one that is lowest at a charge of −1, by 0.02 and 0.29 eV in PBEsol. Its other charges were started only there, and on another site its levels may differ. Of the four sites that O has, only three were calculated.", "Aligned by the mean electrostatic potential, HSE06's valence-band top lies 0.81 eV below r²SCAN's, and its conduction-band bottom 0.39 eV above r²SCAN's, whose gap is 5.21 eV with the supercell's settings. Unless it is said below, a deep level stays put while those edges move, so its depth changes by that edge's shift.", "The formation energies and levels are from single points in our DFT code with r²SCAN, at the same k-point, on the structures that VASP relaxed: the perfect cell's and the defect's at charges of +1, 0 and −1. The elements' energies are our DFT code's too, as the chemical potentials are. The structures, the spins, the orbitals that decide which states count and the relaxation that follows a capture are VASP's. So are r²SCAN's own gap and band edges above, and the energy by which the perfect crystal traps a carrier, which therefore compares only roughly with the energies here.", "At a charge of −1, it has 1 P at 1.55 Å and 1 Zr at 2.02 Å, where O had 1 P at 1.54 Å and 1 Zr at 2.14 Å. At a charge of 0, with one unpaired electron and 76% of the atoms' spin on one N, it has 1 P at 1.62 Å and 1 Zr at 2.23 Å, where O had 1 P at 1.54 Å and 1 Zr at 2.14 Å. At a charge of +1, with two unpaired electrons and 75% of the atoms' spin on one N, it has 1 P at 1.67 Å and 1 Zr at 2.36 Å, where O had 1 P at 1.54 Å and 1 Zr at 2.14 Å, and lies 0.3 Å off the site.", "At a charge of 0 the defect can capture an electron from the conduction-band bottom, which frees 3.73 eV. The atoms then move, by 3.8 amu^½ Å in mass-weighted distance, and give 1.59 eV to phonons, so the emission peaks at 2.14 eV. Of that relaxation, 0.41 eV is the correction for the cell's size, mostly for the ions' polarisation beyond it. The motion and its forces are only those within the cell. By the forces that set off that motion, the phonons' mean energy is 80 meV. That makes the band 0.84 eV wide at half its height in the cold, and 0.88 eV at 300 K. The classical barrier to capture and the Huang–Rhys factor are too sensitive to the small forces that were left on the initial structure to be given. Any error in HSE06's gap passes into these energies. Stiff modes rule the phonons' mean energy, so a Huang–Rhys factor made from it would be a lower bound. The electron is taken from its band's edge, though by this method it first traps itself in this crystal, by 0.99 eV, which would lower the zero-phonon line by as much. In our tests in GaN, this method's emission peaks were 0.15 to 0.9 eV too low.", "N₂ and O₂ are taken as no richer than at 1000 K and 1 bar, and all else is at 0 K. With the Fermi level less than 1.13 eV below the conduction-band bottom its energy is below zero, so it would form until it had pushed the Fermi level back.", "With two or more holes, this defect may have a lower structure than the search found, since the atoms around it can then bond or move in more ways than were tried. So the values that this is likeliest to change aren't given, and the others are for the structures that were found."]}, "run_times": {"this_property": ["Our DFT code, r²SCAN single point (35 atoms, 25 k-points): 13 s on 4 vCPUs (AMD EPYC).", "Our DFT code, HSE06 single point with band energies (35 atoms, 16 k-points, bands at 1 k-point): 96 s on 16 vCPUs (AMD EPYC).", "Our DFT code, r²SCAN single point with band energies (35 atoms, 50 k-points, bands at 4 k-points): 13 s on 16 vCPUs (AMD EPYC).", "Our DFT code, r²SCAN DFPT Γ-point phonons, permittivity and Born charges with their ground state (35 atoms, 25 k-points, further k-points of its own for the field's response): 83 s on 16 vCPUs (AMD EPYC).", "pydefect, finite-size charge corrections, 13 runs: 2 to 4 s each on 4 vCPUs (AMD EPYC), summing to 37 s.", "Our DFT code, r²SCAN single point, 4 runs (105 atoms, 1 k-point): from 24 s to 89 s (spin-polarised, charged cell) on 4 vCPUs (Intel Xeon), summing to 3.6 min.", "Its runs, timed or not, include those on the perfect crystal, and any on an element, but not those behind its hull of competing phases."]}}